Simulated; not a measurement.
{"formula": "DyZn2", "space_group": "Imma", "property": "optical response and colour of a metal", "method": {"name": "r²SCAN", "program": "our DFT code", "known_error": "In our tests on 21 metals, its reflectance near 633 nm missed the measured one by 4 percentage points in the median, but by 19 to 28 in copper, TiN and AuAl₂, and in an earlier test by 38 in VN."}, "notes": ["The spectrum is that of independent particles, without local fields or spin–orbit coupling. The free electrons' damping isn't calculated, but taken as 0.1 eV. The transitions between bands are smeared by 0.1 eV, and their lifetimes, which would smooth peaks and dips, are left out.", "A reflectance is a flat surface's at normal incidence, and the colour is that of its mirror reflection in daylight. They and ε are means over polarisations. The film is free-standing and has that mean ε, and the sunlight is AM1.5G. The sphere is far smaller than the wavelength, and a value for a range is a mean over photon energy.", "The 4f electrons of Dy are held in the core, so every transition from or to them is missing.", "The lowest plasmon is taken as the first energy at which ε₁ rises through zero with an ε₂ under 2, or under 5 if that zero is sharp. The strongest peak of energy loss can lie far higher. Over 8 eV ε₁ often grazes zero, so the plasmon can be many eV wide, and another zero could have counted. Its energy hasn't been tested against measurement.", "The remaining notes are on the crystal's structure and ground state.", "Dy is calculated as trivalent, with its 4f electrons held in the core, so their moment and levels are left out. Its PAW file is pslibrary's, regenerated with an added f projector that was set by agreement with VASP."], "caution": "The crystal's structure or ground state is in some doubt; see the notes after the results.", "values": {"unscreened_plasma_energy_of_free_electrons_eV": 4.23, "least_unscreened_plasma_energy_over_polarisations_eV": 3.85, "polarisation_of_plasmon_and_onset": "along a", "lowest_plasmon_eV": 13.37, "interband_onset_eV": null, "reflectance_percent": {"450 nm": 43, "550 nm": 54, "633 nm": 57, "650 nm": 58}, "permittivity_at_633_nm": {"ε1": -6.7, "ε2": 13}, "interband_ε2": {"0.5 eV": 60, "0.75 eV": 56, "1 eV": 39, "1.25 eV": 24, "1.5 eV": 21, "2 eV": 13, "3 eV": 8.2, "5 eV": 8.7}, "plasmonic_quality_−ε1/ε2_at_633_nm": 0.5, "colour_CIELAB": {"L*": 78, "a*": 1, "b*": 11, "C*": 11}, "sunlight_absorbed_by_an_opaque_piece_percent": 39, "daylight_through_a_10_nm_film_percent": 38, "width_of_hyperbolic_range_eV": 0.0, "absorption_of_a_small_sphere_in_water_um2_per_um3": {"400 to 700 nm": 24, "700 to 1350 nm": 5.8}, "mean_interband_ε2_from_800_to_2500_nm": 38}, "structure": {"cell": {"a": 4.422, "b": 7.06, "c": 7.497}, "sites": [["Dy", "4e", 0, 0.25, 0.0284], ["Zn", "8h", 0, 0.0433, 0.6659]], "relaxed_in": "r²SCAN", "starting_structure": "a calculated one from the Materials Project"}, "ground_state": {"method": "r²SCAN", "program": "our DFT code", "energy_above_hull_meV_per_atom": 0, "magnetic_order_without_4f_moments": "none"}, "notes_on_the_results": {"notes": ["The free electrons' plasma energy is 4.23 eV (4.8 along a, 3.9 along b and 4.0 along c). The plasmon is given for light polarised along a, where the crystal conducts best. That polarisation's ε₁ first rises through zero at 2.41 eV, but with an ε₂ of 7.3 that is too damped to count as a plasmon. The lowest zero that is sharp, or has little loss, is the plasmon at 13.37 eV.", "Up to 8 eV, the mean ε₂ of the transitions between bands has a local peak of 12 at 4.6 eV. For light polarised along a, the ε₂ of the transitions between bands is already over 1 at 0.3 eV, the lowest energy that is looked at, so no onset is given. A clear window, in which it stays under 1 just above the plasmon, is looked for only where the plasmon lies under 5 eV.", "At 633 nm, by axis, ε is −1.6 + 8.6i along a, −11 + 17i along b and −7.0 + 15i along c. Depending on the polarisation, it reflects 44% along a, 67% along b and 60% along c, a contrast of 23 points.", "The absorption of a small sphere of it in water has no strong, clear peak between 0.5 and 5 eV, but rises to 62 μm² per μm³ by 5 eV. The sphere's plasmon needs ε₁ near −3.5 and a small ε₂.", "From 2.41 eV to 3.76 eV, ε₁ is negative for one polarisation and positive for another, and that is the widest of several such stretches. But to count as hyperbolic it has to be larger in size than ε₂ in both, and no such range is 0.05 eV wide. Within that stretch it comes nearest at 2.76 eV, where ε is 2.7 + 7.6i along a, −3.1 + 9.2i along b and −2.1 + 9.9i along c.", "The remaining notes are on the crystal's structure and ground state.", "Learned potentials relaxed some other structures of this formula and put them higher, and DFT didn't calculate them, so one may still be lower."]}, "run_times": {"this_property": ["Our DFT code, r²SCAN single point with independent-particle optics (6 atoms, 540 k-points, 45 empty bands): 8.1 min on 4 vCPUs (AMD EPYC)."]}}